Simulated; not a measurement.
{"kind": "a ferroelectric domain wall in a random alloy", "material": "Al₀.₅₈₃In₀.₄₁₇N", "phase": "wurtzite (P6₃mc), whose non-polar parent has flat hexagonal layers. That phase is assumed, and needn't be the stable one, nor switch in practice", "condition": "on its own relaxed lattice", "wall": "180° wall on (10-10), the zigzag inversion boundary IDB*", "method": "Plane-wave PAW DFT at 0 K, with no applied field and no zero-point energy, in the DFT code, whose builds are named with the runs below. The main method is r²SCAN+rVV10, on whose forces the structures were relaxed. The periodic cell has 216 sites and two walls, and is 26 Å long. It holds one random arrangement (number 1), with the guests spread evenly over the planes, and its lattice is the single domain's, relaxed in the host's shape. The wall's energy is the mean of four walls, from two cells in which the domains have changed places, so that the alloy's local preference for either domain cancels. One wall was then put at four places, 2.8 Å apart, which climbing elastic bands join, with the wall held flat, so that all the rows of atoms in one plane reverse together. A wall that moves row by row meets lower barriers. The learned potential PET-MAD proposed starts and steps. It relaxed 6 shaken copies of each single domain, 11 of each place of the wall and several starting paths for each band, and DFT tried the lowest. A copy of a single domain in which a row had reversed wasn't counted, though in a rich alloy one can be lower. The values in r²SCAN, PBEsol, LDA and HSE06 are single points on the main method's structures, stretched as each one's lattice of the pure host is, which tend to agree better than separate relaxations would. In a rich alloy the pure host's stretch leaves the other methods under stress. The DFT code's energies are on a shifted 2×2×1 k-mesh, at a cutoff of 540 eV (510 in HSE06). Its search for lower electronic states was on for each of those points, which were closed shells, without spin.", "numerical_checks": "One arrangement in a small cell is only a sample. Along one series of AlScN the wall's energy strayed from a smooth trend by up to about 20%. Barriers hold only for the cell that is named, since in AlN eight lone defects' effects on one changed by 100% of their mean size, on average, in a cell of twice the area.", "series": ["The 180° wall on (10-10), the zigzag inversion boundary IDB*, in AlN alloyed with In, in arrangement 1, changing the share of its Al that is replaced", "The 180° wall on (10-10), the zigzag inversion boundary IDB*, in AlN with about 42% of its Al replaced, in arrangement 1, changing the guests"], "lab_check": "No measured barrier or binding energy was found, nor any directly measured wall energy, so those are unchecked. The main method met five of six marks on walls' structure and gap, which were set beforehand. At GaN's (10-10) wall one domain's Ga layers lie 7.5 pm along c from the other's N layers, against a measured 8 ± 1 (7% less), and the wall expands by 4.7 pm, against 0 ± 4, which is the miss (1.7% of the planes' spacing; Labat et al., doi:10.1021/acsnano.5b03857). That plane is lower than (11-20), as is seen. The gap there is unchanged within 0.4%, where luminescence suggests a fall of 0.55% (arXiv:1607.04036). That met its mark only barely, so small changes of a gap shouldn't be trusted. In GaN with 31% Sc, the steps between facing columns are 2% larger for the metals, and 15% smaller for N, than those imaged in a film that its authors modelled at that share (arXiv:2312.08645).", "doubts": ["Some of these results are doubtful; see the notes after them."], "wall_energy_mJ_per_m2": {"r²SCAN+rVV10": 258, "r²SCAN": 245, "PBEsol": 244, "LDA": 261, "HSE06": 239}, "mean_barrier_of_the_three_steps_in_both_directions_mJ_per_m2": {"r²SCAN+rVV10": 526, "r²SCAN": 523, "PBEsol": 491, "LDA": 516, "HSE06": 523}, "agreement": "The methods agree on the sign of the wall's energy, and span 8% of the largest value. The methods agree on the sign of the mean barrier to one step of the wall, and span 7% of the largest value.", "frame": "The wall lies in the xy plane, with the domain A above it and B below, and a step moves it upwards, so that B grows. From the non-polar parent, A's cations are shifted against its anions towards +x, and B's towards −x, and at a 90° wall both towards +z as well. A row is a line of atoms along x.", "steps": [{"band": 1, "cations_in_the_rows_that_reverse": {"In": 5, "Al": 7}, "barrier_upwards_and_downwards_eV": {"r²SCAN+rVV10": [3.342, 3.622], "r²SCAN": [3.351, 3.619], "PBEsol": [3.133, 3.402], "LDA": [3.246, 3.516], "HSE06": [3.362, 3.616]}}, {"band": 2, "cations_in_the_rows_that_reverse": {"Al": 7, "In": 5}, "barrier_upwards_and_downwards_eV": {"r²SCAN+rVV10": [3.358, 3.631], "r²SCAN": [3.358, 3.636], "PBEsol": [3.162, 3.434], "LDA": [3.277, 3.549], "HSE06": [3.362, 3.645]}}, {"band": 3, "cations_in_the_rows_that_reverse": {"Al": 7, "In": 5}, "barrier_upwards_and_downwards_eV": {"r²SCAN+rVV10": [3.482, 3.028], "r²SCAN": [3.462, 2.998], "PBEsol": [3.243, 2.841], "LDA": [3.346, 2.939], "HSE06": [3.413, 2.944]}}], "in_r²SCAN+rVV10": {"lattice_Å": {"a": 3.276, "c": 5.289}, "shift_between_the_domains_as_a_share_of_the_pure_host's": 1.085, "wall's_area_in_the_cell_Å2": 104.0, "pure_host's_wall_energy_mJ_per_m2": 257, "bonds_and_charges": {"about": "An ion's neighbours are the counter-ions within 1.27 times the mean of its three shortest bonds.", "in_a_single_domain": {"Al": {"ions_by_number_of_neighbours": {"4": 63}, "shortest_mean_longest_bond_Å": [1.831, 1.915, 2.019], "least_and_most_Bader_charge": [2.48, 2.5]}, "N": {"least_and_most_Bader_charge": [-2.48, -1.59]}, "In": {"ions_by_number_of_neighbours": {"4": 45}, "shortest_mean_longest_bond_Å": [2.078, 2.134, 2.192], "least_and_most_Bader_charge": [1.52, 1.57]}}, "within_2.9_Å_of_the_walls": {"Al": {"ions_by_number_of_neighbours": {"4": 28}, "shortest_mean_longest_bond_Å": [1.833, 1.907, 2.001], "least_and_most_Bader_charge": [2.49, 2.5]}, "N": {"least_and_most_Bader_charge": [-2.49, -1.6]}, "In": {"ions_by_number_of_neighbours": {"4": 20}, "shortest_mean_longest_bond_Å": [2.064, 2.128, 2.259], "least_and_most_Bader_charge": [1.54, 1.58]}}}}, "gap_on_the_k-mesh,_which_misses_Γ,_in_a_single_domain_and_with_the_walls_eV": {"r²SCAN+rVV10": [2.78, 2.71], "HSE06": [3.53, 3.47]}, "structure_in_r²SCAN+rVV10": {"about": "The atoms within 2.9 Å of the plane where the domains were joined, in Å.", "cell": [[10.578, 0.0, 0.0], [0.0, 9.828, 0.0], [-0.156, 1.618, 25.573]], "atoms": ["In -0.351 6.482 -1.855", "N 3.048 6.676 -1.820", "Al -0.337 -0.026 -1.900", "N 2.786 -0.232 -2.011", "Al -0.423 3.339 -1.891", "N 3.178 3.288 -2.086", "Al 4.970 6.475 -1.921", "N 8.102 6.343 -2.000", "In 4.916 0.016 -1.839", "N 8.369 0.148 -1.801", "Al 5.060 3.339 -1.918", "N 8.231 3.321 -1.919", "Al 2.258 8.148 -0.954", "N 0.301 8.303 -0.873", "In 2.274 1.630 -1.175", "N 0.109 1.669 -1.242", "In 2.412 4.873 -0.924", "N 0.198 4.728 -0.788", "In 7.685 8.169 -0.988", "N 5.545 8.007 -1.067", "Al 7.703 1.721 -1.006", "N 5.760 1.813 -1.002", "Al 7.507 4.839 -1.035", "N 5.550 4.917 -0.998", "Al 0.401 8.156 1.048", "N 2.359 8.032 0.956", "In 0.092 1.678 0.933", "N 2.222 1.684 0.898", "Al 0.372 4.932 1.091", "N 2.257 5.006 1.165", "In 5.505 8.139 1.037", "N 7.678 8.342 1.133", "Al 5.810 1.723 0.879", "N 7.808 1.675 0.964", "Al 5.654 4.869 0.910", "N 7.575 4.749 0.864", "In 2.915 9.856 1.916", "N -0.309 9.659 2.001", "In 3.019 3.250 1.996", "N -0.382 3.474 2.017", "Al 2.971 6.511 1.931", "N -0.147 6.563 1.923", "Al 8.350 9.886 1.906", "N 5.031 10.082 1.715", "Al 8.305 3.310 1.876", "N 5.140 3.257 1.692", "In 8.310 6.475 1.859", "N 4.913 6.309 1.946"]}, "notes_on_the_results": {"doubts": ["Band 2 didn't fully converge, and the largest force at its top is 0.02 eV/Å."]}, "run_times": ["r²SCAN+rVV10 relaxation of the unit cell, with starts or steps proposed by the learned potential PET-MAD, and its Berry phases (4 atoms): 26 s on 8 vCPUs (AMD EPYC).", "r²SCAN+rVV10 relaxations and elastic bands of a clean wall in the DFT code, with starts or steps proposed by the learned potential PET-MAD (36 atoms): 259 s on 8 vCPUs (AMD EPYC).", "r²SCAN+rVV10 single points, with a search for lower electronic states (36 atoms): 39 s on 8 vCPUs (AMD EPYC).", "r²SCAN+rVV10 relaxations of the alloy's two single domains, in the DFT code, with starts or steps proposed by the learned potential PET-MAD (216 atoms): 389 s on 16 vCPUs (AMD EPYC).", "r²SCAN+rVV10 relaxations of the alloy with the wall at one place, in the DFT code, with starts or steps proposed by the learned potential PET-MAD, 5 runs (216 atoms): 234 to 281 s each on 16 vCPUs (AMD EPYC).", "r²SCAN+rVV10 elastic bands of one step of the wall, in the DFT code, with starts or steps proposed by the learned potential PET-MAD, 3 runs (216 atoms): 1,677 to 3,486 s each on 16 vCPUs (AMD EPYC).", "r²SCAN+rVV10 single points, with a search for lower electronic states (216 atoms): 725 s on 16 vCPUs (AMD EPYC).", "r²SCAN relaxation of the unit cell, with starts or steps proposed by the learned potential PET-MAD, and its Berry phases (4 atoms): 22 s on 8 vCPUs (AMD EPYC).", "r²SCAN single points, with a search for lower electronic states (216 atoms): 759 s on 16 vCPUs (Intel Xeon).", "PBEsol relaxation of the unit cell, with starts or steps proposed by the learned potential PET-MAD, and its Berry phases (4 atoms): 20 s on 8 vCPUs (AMD EPYC).", "PBEsol single points, with a search for lower electronic states (216 atoms): 434 s on 16 vCPUs (AMD EPYC).", "LDA relaxation of the unit cell, with starts or steps proposed by the learned potential PET-MAD, and its Berry phases (4 atoms): 17 s on 8 vCPUs (AMD EPYC).", "LDA single points, with a search for lower electronic states (216 atoms): 377 s on 16 vCPUs (AMD EPYC).", "HSE06 relaxation of the unit cell, with starts or steps proposed by the learned potential PET-MAD (4 atoms): 19 s on 8 vCPUs (AMD EPYC).", "HSE06 single points, with a search for lower electronic states (216 atoms): 185 s on one H200."]}